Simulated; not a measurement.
{"formula": "K3Mo10O30", "space_group": "C2/m", "property": "sound speeds, the Debye temperature, and rough estimates of the thermal conductivity", "method": {"name": "Christoffel's equation for sound, starting from the crystal as relaxed in r²SCAN+U (U = 2.7 eV on Mo)", "program": "dft", "in_general": "The elastic constants, from strained cells in the ground state's own method, give the speeds and the Debye temperature. Cahill's model gives the conductivity of a glass, and Slack's formula a rough one for the crystal, with no scattering calculated and the anharmonicity guessed from Poisson's ratio. In our test on 51 measured crystals, with r²SCAN's elastic constants, Slack's was typically off by a factor of 2.6, either way. The ground state's own program gives the stresses. Our own scripts fit the elastic constants to them, and apply the published formulas."}, "values": {"longitudinal_sound_speed_of_a_polycrystal_in_km/s": null, "shear_sound_speed_of_a_polycrystal_in_km/s": null, "Debye_mean_of_the_sound_speeds_in_km/s": null, "highest_sound_speed_in_any_direction_in_km/s": null, "lowest_sound_speed_in_any_direction_in_km/s": null, "acoustic_impedance_of_a_polycrystal_in_MRayl": null, "Debye_temperature_from_the_elastic_constants_in_K": null, "least_lattice_thermal_conductivity_at_300_K_by_Cahill's_model_in_W/(m_K)": null, "lattice_thermal_conductivity_at_300_K_by_Slack's_formula_in_W/(m_K)": null}, "structure": {"cell": {"a": 18.5, "b": 7.549, "c": 10.012, "beta": 118.8}, "sites": [["K", "2a", 0, 0, 0], ["K", "4i", 0.3167, 0, 0.7764], ["Mo", "4i", 0.274, 0, 0.3274], ["Mo", "8j", 0.0792, 0.244, 0.4568], ["Mo", "8j", 0.1383, 0.2509, 0.8464], ["O", "4e", 0.25, 0.25, 0], ["O", "4i", 0.0784, 0, 0.4889], ["O", "4i", 0.141, 0, 0.8291], ["O", "4i", 0.182, 0, 0.1634], ["O", "4i", 0.2499, 0, 0.472], ["O", "4i", 0.3439, 0, 0.1876], ["O", "4i", 0.4103, 0, 0.5069], ["O", "8j", 0.0391, 0.2567, 0.6462], ["O", "8j", 0.0899, 0.281, 0.9506], ["O", "8j", 0.0988, 0.2425, 0.3087], ["O", "8j", 0.1857, 0.2583, 0.6595]], "relaxed_in": "r²SCAN+U (U = 2.7 eV on Mo)", "starting_structure": "a measured one from the Crystallography Open Database"}, "notes_on_the_results": {"notes": ["Sound, from the elastic constants by the DFT code's r²SCAN+U: not settled. A strained cell lies 1.9 meV per atom lower than it would if its stress were linear in the strain, so the stresses give no reliable elastic constants. That can happen where a strain lets an open shell's orbitals or spins settle into another state, or where the crystal is near an instability."]}, "run_times": {"this_calculation": ["r²SCAN+U relaxation in a fixed cell for the elastic constants, 5 runs (43 atoms, 180 k-points, spin-polarised): from 16 min (5 steps) to 40 min (8 steps) on 16 vCPUs (Intel Xeon), summing to 2.2 h.", "r²SCAN+U relaxation in a fixed cell for the elastic constants, 4 runs (43 atoms, 180 k-points, spin-polarised): from 19 min (13 steps) to 59 min (17 steps) on 32 vCPUs, summing to 2.8 h.", "r²SCAN+U single point for the elastic constants (43 atoms, 180 k-points, spin-polarised): 3.4 min on 16 vCPUs (Intel Xeon).", "Together these used 125 vCPU-hours."]}}